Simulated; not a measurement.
{"fragment": "Ru(CH3)Cp(CO)2", "formula": "RuC8H8O2", "covered_by": "O*, 16 in the cell, or 10.1 a nm²", "abbreviations": {"Cp": "cyclopentadienyl, C5H5"}, "face": "Ru(0001)", "about": "Part of a network of reactions for the thermal atomic layer deposition of Ru on itself. The slab was cut from the crystal at rev-vdW-DF2's lattice (a = 2.711, c = 4.276 Å), and is 6.4 Å thick, with its lowest 50% of atoms held. In rev-vdW-DF2's tests of this slab with Cl, CO and an adatom, a finer k-mesh than the energies' moved an energy of adsorption by up to 0.01 eV (0.5%), a wider cell (where the site was the same) by 0.01 eV (0.6%), and more held layers by 0.07 eV (3.3%), where the percentages are of those energies' mean size.", "method": "Plane-wave PAW DFT in our DFT code. rev-vdW-DF2 made the structures and vibrations, from starts that learned potentials proposed, and r²SCAN+rVV10, optB88-vdW and RPBE are single points on those structures. optB88-vdW is close kin to rev-vdW-DF2, so their agreement shows little. RPBE has no dispersion, so it binds large fragments too weakly, to the slab and to each other. A star marks what is adsorbed. Energies are electronic, with no zero-point energy unless they say so. PET-MAD ran with D3 dispersion. The slab is Ru100, with its lowest 50 atoms held, in a cell of 1.59 nm² by 27.5 Å, with a dipole correction. Its k-mesh is 2×2 shifted for structures and 3×3 shifted for energies, which are extrapolated from a Gaussian smearing of 0.2 eV. Each energy had a search for lower electronic states. rev-vdW-DF2's also tested for a magnet, and the other methods have spin only where it found one. In a bond or a structure the slab's atoms are marked (s) and the layer's (l), and z is from the slab's highest atom under the layer alone. Atoms count as bonded within 1.22 times the sum of their covalent radii plus 0.1 Å, and hollows of different stacking aren't told apart. Wavenumbers are with the slab held still, so by the reduced mass the stretch of a bond to one of its atoms is too low, by up to about half where that atom is much the lighter. The layer is held still too, so the stretch of a heavy atom's bond to one of its light atoms can be several times too low. The layer's copies are spectators, and whatever the equation names is added to them. Every structure has that same count, which stay whole on the slab but are arranged anew, and its energy is taken against the layer alone, as its own search arranged it, which needn't be the lowest way. What is added can squeeze the spectators into the rest of a small cell, which can cost more than on a wide face at this coverage. Only a metal atom that is added, bare or in a complex, may bond to spectators, and not if one of its ligands is their like. Any other bond to one counts as another species, and so as another step. Whether such a layer would form, or last at a process's temperature, isn't tested here.", "the_layer_alone_in_rev-vdW-DF2": {"copies_by_their_bonds": {"O to 3 Ru": 16}}, "known_errors": ["Against 9 binding energies of H, O and small molecules on Ru, Rh and Ir, derived from measurements, the mean absolute error was 0.33 eV (29% of the mean size) in rev-vdW-DF2, 0.49 (43%) in r²SCAN+rVV10, 0.33 (29%) in optB88-vdW and 0.29 (25%) in RPBE. In rev-vdW-DF2, all of them were too strong. RPBE's error is mostly that of NH₃ and two alkanes, which it binds too weakly or not at all. In rev-vdW-DF2, 7 differences between them of over 0.2 eV (0.61 on average) were 25% off, and 100% had the right sign. So rev-vdW-DF2 missed our pass mark (0.2 eV and 25%, with differences under 50% off and 85% right in sign). Trends between faces are barely tested. No measured case had a halogen, a precursor or a large ligand, or was on Mo or a compound.", "In all 26 whole reactions that were checked against tabulated enthalpies (of metal halides, carbonyls and RuO₄), all four methods put the way from the gaseous precursor to the film too far uphill, by a mean 1.6 to 1.9 eV a molecule (47% to 57% of the mean size). Their spread doesn't show this error, and how it's shared among the steps is unknown.", "That check is of clean faces. Among spectators only two values were checked, water's binding among O on Ru and CO's barrier to burning among O on Rh (with 0.44 of a layer, against the measured 0.5), and the mean absolute error was 0.18 eV (20% of the mean size) in rev-vdW-DF2, 0.33 (37%) in r²SCAN+rVV10, 0.18 (21%) in optB88-vdW and 0.27 (30%) in RPBE. These are too few for a pass.", "A lower arrangement may exist. A fragment that is no step's reactant has seldom had such a start.", "Of 161 random states and tops on covered faces, a search twice as long from another seed found one lower by over 0.1 eV for 29 (18%), by 1.12 eV at most, and only a higher one for 25. It found one for 1 of the 2 that had none.", "In 14 random cases with no spin in the narrower cells, VASP's r²SCAN+rVV10 gave the saddles' heights over their two ends within 0.008 eV of this program's on average (1.0% of their mean size), and 0.04 eV at worst."], "search": "The learned potential PET-MAD relaxed 56 starts, and then 72 changes to the lowest. The starts brought the free molecule down onto the layer or into a hole in it, or took its poses from the clean face, so a lower form may lie behind a barrier. Another learned potential relaxed the lowest again. DFT relaxed 4 of the proposed structures.", "reaction": "Ru(CH3)Cp(CO)2(g) → Ru(CH3)Cp(CO)2*", "its_energy_eV": {"covered": {"rev-vdW-DF2": -1.24, "r²SCAN+rVV10": -1.83, "optB88-vdW": -1.2, "RPBE": 1.46, "range": "3.29 eV, 230% of their mean size (0.63 eV without RPBE)", "signs": "differ, but only by RPBE's"}, "clean": {"rev-vdW-DF2": -2.83, "r²SCAN+rVV10": -3.33, "optB88-vdW": -2.64, "RPBE": -0.42}}, "rise_from_the_clean_face_eV": {"rev-vdW-DF2": 1.58, "r²SCAN+rVV10": 1.5, "optB88-vdW": 1.44, "RPBE": 1.88, "range": "0.44 eV, 27% of their mean size (0.14 eV without RPBE)", "signs": "agree"}, "entrance": "PET-MAD pressed the molecule through the layer onto the slab and lifted it off in several ways, and DFT relaxed only the highest point of the lowest one or two, with the height of its centre held and springs that keep its bonds from stretching far, which can raise it. A point whose layer then moved by over 0.8 Å is passed over, so the easiest way in may be lower. It lay 3.8 Å from the slab, and at 0.34 eV against the free molecule in rev-vdW-DF2. It was still 2.4 Å above the layer there, so that energy probably comes from bending the molecule or rearranging the layer, which weren't told apart. It may be a real cost of getting ready to bind, or may be the search's.", "in_rev-vdW-DF2": {"bonded": "Ru to 3 Ru; C to 1 Ru; C to 3 Ru; O to 1 Ru", "bonded_on_the_clean_face": "Ru to 3 Ru; C to 3 Ru (×2); O to 1 Ru (×2)", "bonds_to_the_slab_Å": {"Ru1–Ru(s)": [2.82, 2.82, 3.06], "C16–Ru(s)": [2.03], "C18–Ru(s)": [2.11, 2.2, 2.35], "O19–Ru(s)": [2.15]}, "own_bonds_Å": {"Ru1–C2": 2.2, "Ru1–C6": 2.32, "Ru1–C8": 2.34, "C6–C8": 1.42, "Ru1–C10": 2.29, "C8–C10": 1.43, "Ru1–C12": 2.23, "C10–C12": 1.42, "Ru1–C14": 2.23, "C6–C14": 1.42, "C12–C14": 1.44, "Ru1–C16": 2.06, "C16–O17": 1.19, "Ru1–C18": 2.0, "C18–O19": 1.25}, "bader_charge_e": -0.21, "bader_charges_e": {"Ru1": 0.7, "C2": -0.14, "C6": -0.07, "C8": -0.08, "C10": -0.07, "C12": -0.08, "C14": -0.09, "C16": 0.71, "O17": -1.09, "C18": 0.43, "O19": -1.05}, "work_function_eV": {"the_layer_alone": 6.42, "with_it": 5.2}, "wavenumbers_cm-1": "58 71 89 104 113 135 150 181 205 208 243 290 297 301 329 337 360 401 434 444 454 469 560 565 576 804 811 816 826 835 859 859 924 929 992 1012 1049 1055 1115 1200 1246 1343 1351 1405 1407 1412 1420 1428 1720 2984 3085 3114 3131 3149 3154 3160 3168", "to_the_nearest_spectators_Å": ["H4–O(l) 2.18", "H7–O(l) 2.36", "C18–O(l) 2.70"], "structure_Å": "Ru1 0.00 0.00 2.44; C2 -0.67 -1.90 3.34; H3 -1.18 -1.66 4.27; H4 -1.36 -2.41 2.67; H5 0.22 -2.51 3.51; C6 -0.47 1.93 3.64; H7 -1.29 2.59 3.36; C8 0.87 2.04 3.18; H9 1.27 2.82 2.53; C10 1.63 0.96 3.74; H11 2.68 0.76 3.55; C12 0.75 0.18 4.53; H13 1.03 -0.71 5.10; C14 -0.56 0.77 4.46; H15 -1.46 0.41 4.95; C16 -1.98 0.03 1.89; O17 -2.98 -0.01 2.54; C18 1.36 -1.15 1.54; O19 2.39 -1.73 1.95; Ru(s) 0.07 -1.90 0.05; Ru(s) -1.35 0.34 -0.01; Ru(s) 1.35 0.41 0.00; Ru(s) 2.79 -1.93 -0.16; O(l) -2.64 -3.36 1.18; O(l) -1.24 3.46 1.18; O(l) 0.18 -3.55 1.14"}, "doubts": ["Some of these results are doubtful; see the notes after them."], "notes_on_the_results": {"doubts": ["On PET-MAD 16 of 112 starts of Ru(CH3)Cp(CO)2* on the clean face broke up, so it may split as it lands. Its state is only the lowest that stayed whole."]}, "run_times": ["a search for a fragment's layers with the learned potential PET-MAD (137 atoms): 3,325 s on 16 vCPUs (AMD EPYC).", "anneals by molecular dynamics, and relaxations with a learned potential, and not DFT (116 atoms): 103 s on one shared H100.", "relaxations with a learned potential, and not DFT, 2 runs (116 to 135 atoms): 1 to 3 s each on one shared H100.", "rev-vdW-DF2 relaxation of a slab in our DFT code, 8 runs (116 to 135 atoms): 72 to 1,500 s each on 16 vCPUs (AMD EPYC, Intel Xeon).", "rev-vdW-DF2 single point on a slab in our DFT code, with a search for lower electronic states, 4 runs (116 to 135 atoms): 77 to 1,628 s each on 16 vCPUs (AMD EPYC, Intel Xeon).", "a search for a fragment's poses with the learned potential PET-MAD (119 atoms): 1,992 s on 16 vCPUs (Intel Xeon).", "a search for a fragment's poses among spectators with the learned potential PET-MAD (135 atoms): 1,080 s on 16 vCPUs (AMD EPYC).", "r²SCAN+rVV10 single point on a slab in our DFT code, with a search for lower electronic states, 3 runs (116 to 135 atoms): 426 to 760 s each on 16 vCPUs (AMD EPYC, Intel Xeon).", "optB88-vdW single point on a slab in our DFT code, with a search for lower electronic states, 3 runs (116 to 135 atoms): 109 to 570 s each on 16 vCPUs (AMD EPYC, Intel Xeon).", "RPBE single point on a slab in our DFT code, with a search for lower electronic states, 3 runs (116 to 135 atoms): 77 to 358 s each on 16 vCPUs (AMD EPYC, Intel Xeon).", "rev-vdW-DF2 force constants of an adsorbate by finite differences in our DFT code, 4 runs (135 atoms): 1,418 to 1,821 s each on 16 vCPUs (AMD EPYC, Intel Xeon).", "rev-vdW-DF2 relaxation with a molecule's height held in our DFT code, with the learned potential PET-MAD choosing the steps, 2 runs (135 atoms): 400 to 680 s each on 16 vCPUs (AMD EPYC, Intel Xeon).", "a run of our DFT code that needed more memory (135 atoms): 1,771 s on 16 vCPUs (Intel Xeon).", "rev-vdW-DF2 single point on a slab in our DFT code, with a search for lower electronic states (135 atoms): 1,052 s on 32 vCPUs (Intel Xeon)."]}